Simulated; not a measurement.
{"formula": "TiSb(PO4)3", "space_group": "R3c", "property": "lattice thermal conductivity", "of": {"temperature_K": 300}, "method": {"name": "harmonic phonons by finite displacements in r²SCAN", "program": "Our DFT code for the forces and phonopy 4.13 for the interpolation, with our own scripts for the force constants and sums", "known_error": "In our tests of r²SCAN, 11 of 136 crystals with a measured structure had an imaginary mode, and in 7 crystals whose lowest mode was at 20i to 73i cm⁻¹, VASP's lay within 9 cm⁻¹ of it."}, "notes": ["The values leave out spin–orbit coupling.", "The remaining notes are on the crystal's structure and ground state.", "In a wide-gap oxide of Ti, V, Nb, Ta, Mo or W, the gap in r²SCAN is typically 0 to 15% below the measured edge of absorption, by our tests."], "caution": "Some of these results are doubtful; see the notes after them.", "structure": {"cell": {"a": 8.542, "c": 21.921}, "sites": [["Ti", "6a", 0, 0, 0.0019], ["Sb", "6a", 0, 0, 0.2169], ["P", "18b", 0.0498, 0.3804, 0.277], ["O", "18b", 0.0246, 0.1951, 0.555], ["O", "18b", 0.0323, 0.1926, 0.2715], ["O", "18b", 0.1679, 0.4568, 0.3351], ["O", "18b", 0.1623, 0.4682, 0.6204]], "relaxed_in": "r²SCAN", "starting_structure": "a calculated one from the Materials Project"}, "values": {"conductivity_W_per_m_K": null}, "ground_state": {"method": "r²SCAN", "program": "our DFT code", "energy_above_hull_meV_per_atom": 0, "magnetic_order": "none"}, "notes_on_the_results": {"notes": ["No conductivity was calculated, since the Boltzmann equation needs every phonon to be real.", "There are imaginary modes at 3 of the 4 wavevectors that were calculated. The lowest calculated mode is 76i cm⁻¹ at Γ. It has 98% of its kinetic energy on O, and moves the atoms mostly perpendicular to c. O moves furthest. So the crystal would distort at 0 K, unless zero-point motion prevents it. Heat can make such a structure stable, which harmonic phonons can't show."]}, "run_times": {"this_property": ["Our DFT code, r²SCAN single point (34 atoms, 4×4×4 k-mesh): 34 s on 4 vCPUs (AMD EPYC).", "Our DFT code, r²SCAN single point, 153 runs: from 18 s (34 atoms, 4×4×4 k-mesh) to 98 s (68 atoms, 32 k-points) on 16 vCPUs, summing to 1.8 h.", "Our DFT code, r²SCAN DFPT permittivity and Born charges with their ground state (34 atoms, 3×3×3 k-mesh, further k-points of its own for the field's response): 25 s on 16 vCPUs (AMD EPYC).", "phonopy, phonon spectrum and thermal properties from given force constants (34 atoms): 28 s on 4 vCPUs (Intel Xeon).", "phonopy, phonon density of states from given force constants (34 atoms): 10 s on 4 vCPUs (Intel Xeon).", "Together these used 30 vCPU-hours."]}}